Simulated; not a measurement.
{"formula": "Mg3ZnO4", "space_group": "P4/mmm", "property": "point defect", "of": {"defect": "O vacancy", "site": ["O", "1d", 0.5, 0.5, 0.5]}, "method": {"name": "HSE06 supercell at one k-point, with the atoms held where r²SCAN left them after a search in PBEsol, and corrected for its size", "program": "VASP 6.6.1, with our DFT code for the band gap and the permittivities, and pydefect 0.10.1 for the correction", "known_error": "Seven anion vacancies' levels were 0.5 eV from measured ones on average."}, "notes": ["The remaining notes are on the crystal's structure and ground state.", "The gap in r²SCAN is typically 20 to 30% too narrow, by our tests."], "caution": "Some of these results are doubtful; see the notes after them.", "structure": {"cell": {"a": 2.987, "c": 8.439}, "sites": [["Mg", "1a", 0, 0, 0], ["Mg", "2h", 0.5, 0.5, 0.2505], ["Zn", "1b", 0, 0, 0.5], ["O", "1c", 0.5, 0.5, 0], ["O", "1d", 0.5, 0.5, 0.5], ["O", "2g", 0, 0, 0.2476]], "relaxed_in": "r²SCAN", "starting_structure": "a calculated one from the Alexandria database"}, "values": {"host_band_gap_eV": 4.52, "stable_charges": [2, 1, 0], "transition_levels": [{"charges": "+2/+1", "above_valence_band_eV": 2.07, "below_conduction_band_eV": 2.46}, {"charges": "+1/0", "above_valence_band_eV": 2.33, "below_conduction_band_eV": 2.2}]}, "ground_state": {"method": "r²SCAN", "program": "our DFT code", "energy_above_hull_meV_per_atom": 24, "magnetic_order": "none"}, "notes_on_the_results": {"notes": ["Charges from +2 to −2 were calculated, in a supercell of 96 atoms whose images lie 10.3 Å apart. There, at one mean-value k-point, away from Γ, VASP relaxed 13 defect structures with PBEsol, and then, with r²SCAN, the best at each charge that the defect held. A relaxation stops, often at its first step in the second functional, once it is predicted to gain under 4 meV more in the first or 8 meV in the second, and that gain is counted. One that runs out of steps may have up to 50 meV left. The size correction (after Kumagai and Oba) uses a static permittivity of 11.9 to 12.4 by axis. Of three sites it is on the one that is lowest at a charge of +2, by 1.05 and 1.28 eV in PBEsol. Its other charges were started only there, and on another site its levels may differ.", "VASP then ran HSE06 on four of the defect's structures and on the perfect cell, with the atoms held. Those are the states that were stable in r²SCAN or might become so, and the hybrid hasn't tested any other charge. The valence-band top is the perfect cell's highest level, moved by r²SCAN's step from its k-point to the true top, and the gap of 4.5 eV is HSE06's by our DFT code.", "As the Fermi level rises through the gap, the defect's charge goes from +2 to +1, then 0. (+2/+1) lies 2.07 eV above the valence-band top and 2.46 eV below the conduction-band bottom. (+1/0) lies 2.33 eV above the valence-band top and 2.20 eV below the conduction-band bottom. No negative state was found to be stable in the gap (though the crossing (0/−1) lies only 0.30 eV inside the conduction band).", "Counting from the valence-band top, the study from r²SCAN's energies, in the same gap, has (+2/+1) at 2.15 eV; (+1/0) at 2.45 eV.", "At a charge of +2, its 2 nearest Mg (at first 2.11 Å away) move about 0.2 Å outwards, and its 4 nearest Zn (at first 2.11 Å away) move about 0.1 Å outwards. At a charge of +1, with one unpaired electron, its 2 nearest Mg (at first 2.11 Å away) move about 0.1 Å outwards, and its 4 nearest Zn (at first 2.11 Å away) move by under 0.05 Å on average. At a charge of 0, its 2 nearest Mg (at first 2.11 Å away) move about 0.1 Å outwards, and its 4 nearest Zn (at first 2.11 Å away) move about 0.15 Å inwards.", "HSE06 often makes so wide a gap too narrow, by a few tenths of an eV or, in the widest, by over 2 eV, so levels may lie further from one edge or both than is given, and one just inside the true gap may be missed.", "Another form of this crystal is 2 meV per atom lower, so this one may be unstable to a distortion that this supercell can't hold."]}, "run_times": {"this_property": ["Our DFT code, r²SCAN single point (8 atoms, 128 k-points): 5 s on 4 vCPUs (AMD EPYC).", "Our DFT code, HSE06 single point with band energies (8 atoms, 147 k-points, bands at 3 k-points): 23 s on 16 vCPUs (AMD EPYC).", "Our DFT code, r²SCAN single point with band energies (8 atoms, 288 k-points, bands at 4 k-points): 7 s on 4 vCPUs (AMD EPYC).", "Our DFT code, r²SCAN DFPT Γ-point phonons, permittivity and Born charges with their ground state (8 atoms, 128 k-points, further k-points of its own for the field's response): 21 s on 4 vCPUs (AMD EPYC).", "pydefect, finite-size charge corrections, 18 runs: 2 to 3 s each on 4 vCPUs (AMD EPYC), summing to 50 s.", "Its runs, timed or not, include those on the perfect crystal, and the semilocal search for the defect's structures."]}}